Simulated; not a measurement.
{"material": "amorphous Zn₄₆Sn₂₉Ga₂₀In₅ oxide", "family": "amorphous oxide semiconductors", "design": {"base": "Zn", "second": "Ga", "second_percent": 20, "third": "Sn", "third_percent": 29, "fourth": "In", "fourth_percent": 5}, "nominal_atomic_percent": {"Ga": 8.28, "In": 2.07, "O": 58.59, "Sn": 12.01, "Zn": 19.05}, "method": "One cell of this glass, which learned potentials quenched from the melt and DFT then relaxed. One cell's values scatter about the glass's. Springs kept the hot anions from pairing. So fast a quench leaves more disorder than a real glass has, and the composition may really crystallise or unmix. VASP then calculated the cells in r²SCAN+rVV10 at one k-point, without spin. A cell counts as relaxed if no force is over 0.15 eV/Å. A learned potential proposes how the ions follow a strain or a field, and directions in which it slides are pinned. That can leave one cell's modulus a fifth too high. The moduli are Voigt's averages, an upper bound. Neighbours are counted within 1.32 times the cation's usual distance to its three nearest anions, and their means are over the cations. The mean bond length averages each kind of bond's median. The formation energy is from the elements' crystals and molecules, whose runs had their own cutoff and k-meshes, with no correction. The electrons' responses are plain r²SCAN's. ε∞ is from our DFT code, by perturbation theory on a 3×3×3 mesh, with the cells as VASP had relaxed them. The ions' part of κ is VASP's, with Born charges from a finite field at one k-point. The spectrum is VASP's, of independent electrons on a 3×3×3 mesh, with the empty bands raised by HSE06's shift. Tauc's line is fitted where α is 30,000 to 200,000 per cm, and no gap is given where it ends well below the cells' lowest transitions. The index is at 633 nm, from our DFT code's ε∞, with that spectrum's dispersion.", "check_against_measurements": {"summary": "Against measurements on dense films and bulk glasses of oxides and oxynitrides, this method's mean error, and its root-mean-square error in a change, were: density 1% low and 5% (45 cases); Young's modulus 18% low and 21% (29 cases); index 1% high and 3% (34 cases); dielectric constant κ 3% low and 37% (76 cases); Tauc gap 13% low and 23% (31 cases, and 1 with no value). Over amorphous materials of all sorts, they were 1% high and 2% for 50 bond lengths, and 1% high and 13% for 53 coordination numbers. No formation energy or thermal conductivity was compared. Those cases had ε∞ from VASP's finite field at one k-point, so the index and κ with our DFT code's ε∞ haven't been compared with measurements.", "properties": {"density": {"bar": "met", "least_change_taken_as_resolved": "12%"}, "Young's modulus": {"bar": "missed, with an error in a change of 21% (23% among films), against a bar of 11% and 64% for predicting no change", "least_change_taken_as_resolved": "26%"}, "refractive index": {"bar": "missed, with an error in a change of 4.1% among films, against a bar of 3.5% and 19% for predicting no change", "least_change_taken_as_resolved": "7%"}, "dielectric constant κ": {"bar": "missed, with an error in a change of 37% (45% among films), against a bar of 15% and 90% for predicting no change", "least_change_taken_as_resolved": "57%"}, "mean bond length": {"bar": "missed, with an error in a change of 2.7% among films, against a bar of 2% and 22% for predicting no change", "least_change_taken_as_resolved": "4%"}, "mean coordination number": {"bar": "missed, with an error in a change of 13% (15% among films), against a bar of 10% and 69% for predicting no change", "least_change_taken_as_resolved": "17%"}}}, "atoms_in_the_cell": {"Ga": 8, "In": 2, "O": 58, "Sn": 12, "Zn": 19}, "density_g_per_cm3": 5.916, "youngs_modulus_gpa": 94.08, "mean_coordination": 4.756, "mean_bond_length_angstrom": 1.999, "formation_energy_ev_per_atom": -1.742, "static_dielectric_constant": 13.556, "refractive_index": 2.074, "bulk_modulus_gpa": 88.179, "shear_modulus_gpa": 35.578, "electronic_dielectric_constant": 4.09, "hse06_gap_between_levels_at_gamma_ev": 2.602, "failures": [], "structure_from_the_learned_potential": {"cubic_cell_side_angstrom": 10.76, "positions_angstrom": {"Ga": [[5.648, 3.775, 9.316], [4.083, 5.424, 2.487], [8.116, 1.861, 7.807], [9.596, 0.423, 2.089], [0.178, 9.407, 7.57], [7.513, 7.374, 5.63], [5.067, 2.492, 3.08], [6.036, 8.122, 3.127]], "In": [[4.438, 0.663, 0.603], [4.428, 5.699, 6.819]], "O": [[9.513, 7.848, 0.369], [2.66, 4.826, 3.457], [0.424, 0.444, 0.966], [8.855, 5.224, 8.71], [6.056, 1.353, 1.901], [10.08, 7.756, 8.107], [5.966, 1.142, 10.004], [6.762, 9.299, 1.969], [3.753, 6.804, 8.512], [3.059, 9.806, 5.384], [5.855, 9.41, 4.477], [8.444, 5.851, 6.074], [0.98, 5.565, 9.933], [6.271, 1.931, 4.467], [8.956, 2.222, 9.498], [5.838, 4.585, 5.743], [1.41, 8.06, 0.595], [6.002, 5.519, 8.589], [3.568, 7.261, 5.561], [6.003, 7.478, 6.755], [4.481, 7.271, 2.669], [2.932, 4.216, 6.774], [9.774, 10.594, 8.288], [7.077, 6.872, 3.916], [6.675, 6.993, 0.112], [8.686, 0.58, 3.794], [7.163, 0.434, 7.24], [3.678, 2.304, 4.386], [6.596, 3.012, 7.909], [9.017, 2.207, 1.688], [1.299, 0.995, 3.74], [0.04, 5.923, 2.46], [3.355, 2.228, 1.7], [0.212, 4.334, 7.468], [6.713, 3.764, 0.044], [8.932, 2.614, 6.368], [0.789, 6.537, 5.699], [3.24, 5.961, 0.866], [3.809, 3.699, 9.415], [1.672, 8.34, 3.128], [7.132, 8.883, 9.183], [9.418, 4.602, 0.476], [3.447, 10.008, 1.798], [1.058, 2.684, 9.504], [0.399, 9.465, 5.749], [5.45, 4.284, 2.726], [8.495, 10.741, 0.475], [8.417, 4.04, 3.7], [4.373, 8.72, 10.409], [0.487, 3.589, 4.383], [4.186, 1.58, 7.163], [4.72, 9.504, 7.93], [1.569, 8.916, 8.597], [1.439, 1.629, 6.82], [0.905, 3.413, 1.627], [9.911, 9.408, 2.818], [8.48, 8.834, 5.969], [3.008, 0.875, 9.759]], "Sn": [[3.313, 8.087, 1.219], [9.843, 4.029, 2.388], [7.486, 1.921, 0.37], [5.558, 7.555, 9.118], [10.326, 4.033, 9.468], [1.815, 8.187, 5.119], [7.752, 8.772, 0.325], [10.098, 6.073, 7.104], [2.678, 2.525, 8.131], [2.051, 2.821, 3.253], [4.718, 8.918, 6.039], [10.722, 7.833, 1.989]], "Zn": [[1.747, 1.866, 0.377], [3.131, 9.776, 9.083], [5.508, 0.581, 8.181], [6.732, 0.174, 3.5], [2.925, 5.456, 9.586], [8.195, 2.323, 4.618], [0.524, 7.545, 9.675], [10.164, 0.524, 10.008], [7.354, 4.707, 7.237], [0.047, 2.762, 6.153], [1.721, 10.421, 2.504], [8.117, 9.608, 7.699], [6.771, 4.94, 4.041], [1.787, 4.88, 5.31], [9.508, 9.842, 4.731], [7.808, 5.468, 10.489], [1.388, 5.295, 1.139], [2.545, 0.889, 5.42], [5.21, 2.699, 5.964]]}}, "structure_relaxed_by_dft": {"cubic_cell_side_angstrom": 10.714, "positions_angstrom": {"Ga": [[5.612, 3.758, 9.291], [4.059, 5.403, 2.482], [8.075, 1.819, 7.776], [9.581, 0.422, 2.082], [0.174, 9.402, 7.525], [7.494, 7.325, 5.577], [5.026, 2.468, 3.058], [6.019, 8.094, 3.085]], "In": [[4.462, 0.61, 0.609], [4.405, 5.673, 6.793]], "O": [[9.471, 7.796, 0.35], [2.645, 4.805, 3.469], [0.456, 0.418, 0.964], [8.798, 5.211, 8.672], [6.062, 1.345, 1.892], [10.01, 7.755, 8.072], [5.966, 1.109, 9.962], [6.71, 9.298, 1.929], [3.723, 6.796, 8.473], [3.07, 9.767, 5.326], [5.86, 9.368, 4.456], [8.416, 5.796, 6.023], [0.966, 5.544, 9.879], [6.22, 1.911, 4.463], [8.905, 2.227, 9.462], [5.805, 4.564, 5.718], [1.406, 8.042, 0.582], [5.971, 5.496, 8.552], [3.566, 7.224, 5.531], [5.996, 7.443, 6.719], [4.449, 7.243, 2.68], [2.911, 4.186, 6.766], [9.723, 10.604, 8.233], [7.081, 6.839, 3.846], [6.631, 6.98, 0.135], [8.666, 0.603, 3.787], [7.121, 0.406, 7.16], [3.642, 2.292, 4.398], [6.531, 2.969, 7.877], [9.015, 2.203, 1.677], [1.255, 0.991, 3.727], [0.047, 5.897, 2.466], [3.378, 2.203, 1.724], [0.215, 4.318, 7.439], [6.69, 3.755, 0.059], [8.861, 2.655, 6.362], [0.782, 6.523, 5.69], [3.229, 5.932, 0.851], [3.767, 3.671, 9.392], [1.662, 8.304, 3.109], [7.107, 8.843, 9.128], [9.38, 4.593, 0.487], [3.47, 9.957, 1.83], [1.019, 2.632, 9.476], [0.423, 9.457, 5.706], [5.425, 4.256, 2.699], [8.483, 10.701, 0.457], [8.36, 4.016, 3.671], [4.367, 8.706, 10.372], [0.447, 3.577, 4.352], [4.13, 1.541, 7.128], [4.703, 9.449, 7.899], [1.573, 8.879, 8.53], [1.392, 1.603, 6.809], [0.921, 3.394, 1.614], [9.81, 9.338, 2.794], [8.487, 8.77, 5.923], [3.013, 0.872, 9.736]], "Sn": [[3.301, 8.052, 1.214], [9.815, 4.012, 2.396], [7.467, 1.92, 0.379], [5.533, 7.53, 9.073], [10.265, 4.012, 9.435], [1.819, 8.154, 5.095], [7.728, 8.751, 0.31], [10.043, 6.058, 7.086], [2.641, 2.496, 8.112], [2.035, 2.806, 3.255], [4.718, 8.887, 6.005], [10.672, 7.796, 1.971]], "Zn": [[1.771, 1.853, 0.395], [3.117, 9.743, 9.046], [5.484, 0.579, 8.145], [6.719, 0.179, 3.499], [2.904, 5.432, 9.531], [8.135, 2.328, 4.614], [0.515, 7.528, 9.623], [10.154, 0.566, 9.956], [7.332, 4.646, 7.19], [0.023, 2.75, 6.126], [1.741, 10.373, 2.514], [8.09, 9.543, 7.642], [6.728, 4.917, 4.013], [1.76, 4.858, 5.307], [9.488, 9.823, 4.703], [7.772, 5.466, 10.459], [1.383, 5.269, 1.119], [2.53, 0.881, 5.425], [5.154, 2.686, 5.947]]}}, "run_times": ["r²SCAN response to a field in our DFT code, 4 runs (99 atoms): 26 to 32 s each on one H100."]}